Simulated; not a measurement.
{"formula": "Ru2ZrGe", "space_group": "Fm-3m", "property": "Mössbauer parameters", "of": {"nucleus": "99Ru"}, "method": {"name": "r²SCAN", "program": "dft", "known_error": "In our tests its isomer shifts missed 11 measured ones by 0.06 mm/s on average, of a range of 1.9."}, "notes": ["The parameters are for atoms at rest. Velocities are for the γ ray of 89.4 keV.", "The isomer shift is against Ru metal, from the density at the nucleus by a straight line that is fitted to the measured shifts of 11 sites. Four of those are complex ions, which we calculated in salts of our own choice.", "The remaining notes are on the crystal's structure and ground state.", "In an intermetallic compound, boride, carbide or silicide of a transition metal, the gap in r²SCAN can be too wide as well as too narrow."], "values": {"sites": {"Ru": {"isomer_shift_mm_per_s": -0.58, "quadrupole_coupling_mm_per_s": 0}}}, "structure": {"cell": {"a": 6.245}, "sites": [["Ru", "8c", 0.25, 0.25, 0.25], ["Zr", "4a", 0, 0, 0], ["Ge", "4b", 0.5, 0.5, 0.5]], "relaxed_in": "r²SCAN", "starting_structure": "a calculated one from the Materials Project"}, "ground_state": {"method": "r²SCAN", "program": "dft", "energy_above_hull_meV_per_atom": 0, "magnetic_order": "none"}, "notes_on_the_results": {"notes": ["By Löwdin's projections, Ru's d orbitals hold 7.51 electrons. These counts move charge from anions to cations, so they compare only between sites with like neighbours, and to about 0.03 electron."]}, "run_times": {"this_property": ["r²SCAN single point with electric field gradients (4 atoms, 9×9×9 k-mesh): 4 s on 4 vCPUs (AMD EPYC).", "r²SCAN single point (4 atoms, 9×9×9 k-mesh): 4 s on 4 vCPUs (AMD EPYC).", "Together these used 32 vCPU-seconds."]}}